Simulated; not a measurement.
{"reaction": "Al(OtBu)3 + NH3 → Al(NH2)(OtBu)2 + tBuOH", "what": "Exchange of OtBu in tris(tert-butoxo)aluminium with NH3, in the gas", "ligands": {"OtBu": "tert-butoxo", "NH2": "amido"}, "about": "Each species is calculated as one uncharged molecule in vacuum, in its lowest form found, whatever its form in a real solid, liquid or vapour. Molecules are chosen to fill series, and some have never been made.", "series": ["Exchange of OtBu in M(OtBu)3 with NH3, in the gas", "Exchange of X in AlX3 with NH3, in the gas", "Exchange of OtBu in Al(OtBu)3 with a co-reactant, in the gas"], "method": {"program": "The DFT code, in Gaussian basis sets, with all electrons and scalar relativity (X2C).", "structures": "Shapes, conformers and spins were searched with the learned potential OrbMol-v2. The lowest few of each spin were then relaxed in PBE0-D3(BJ), which also gave the harmonic vibrations. That used x2c-TZVPPall on C and H, and the energies' basis on other atoms.", "energies": "Single points on those structures, each with a search for lower electronic states, in x2c-TZVPPall (quadruple zeta from K on) with added diffuse functions, and with no counterpoise correction. Open shells are unrestricted, and so is a singlet where that lowers it. Each species has the spin that is lowest in ωB97M-V, which is the main method. ωB97M(2) is a double hybrid.", "CCSD(T)": "On restricted Hartree–Fock orbitals, in x2c-TZVPPall, plus MP2's change on going to x2c-QZVPPall with added diffuse functions. Hf to Hg instead have cc-pwCVTZ-PP and cc-pwCVQZ-PP, with core potentials. The valence is correlated, with any shells just under it, and the rest is frozen. It isn't extrapolated to a complete basis.", "thermal_terms": "An ideal gas at 1 bar, of rigid rotors with PBE0-D3(BJ)'s unscaled harmonic vibrations. The entropy of modes under about 100 cm⁻¹ is damped by Grimme's formula. Only one conformer counts, so entropies and free energies of floppy molecules are rough. All the methods share these terms, and the spin–orbit shift.", "charges_and_bond_orders": "Intrinsic charges and spin populations come from the DFT code's own form of intrinsic atomic orbitals, and bond orders are Wiberg–Mayer indices in similar orbitals.", "spin_orbit_coupling": "Only degenerate radicals' first-order lowering is counted, from their PBE0 orbitals, or for a free atom from the DFT code's built-in PBE atom."}, "check_against_measurements": "This reaction counts as unchecked, as the check had too few cases like it. On 30 measured exchange enthalpies (nearly all the mean, per ligand, of replacing all of a centre's halides, methyls or hydrides with HF or water), ωB97M-V is off by a mean of 5 kJ/mol (11%), and passes the marks that were set beforehand.", "check_of_the_search": "Of 139 random reactions that were searched again, with 2.5 times the effort and other random starts, 0 of 263 species and 2 of 32 saddles came out over 4 kJ/mol lower. The largest fall in a barrier was 41 kJ/mol (13%). The reaction enthalpies moved by a mean of 0.1 kJ/mol (0.04%). That leaves out 1 whose repeat hadn't ended.", "products_less_reactants": {"enthalpy_at_298_K_kJ_per_mol": {"ωB97M-V": 50.9, "PBE0-D3(BJ)": 48.1, "r²SCAN-D4": 51.3, "ωB97M(2)": 51.1, "CCSD(T)": 51.8}, "agreement": "The 5 values agree on its sign. They span 4 kJ/mol, or 7% of ωB97M-V's.", "its_parts_kJ_per_mol": {"ωB97M-V electronic energy": 52.6, "spin–orbit shift": 0.0, "PBE0-D3(BJ) zero-point energy": 1.3, "heating to 298 K": -3.0}, "PBE0-D3(BJ)_entropy_at_298_K_J_per_mol_K": 48, "ωB97M-V_Gibbs_energy_at_1_bar_kJ_per_mol": {"298 K": 37, "500 K": 24, "700 K": 11}, "D3(BJ)_dispersion's_part_of_PBE0's_value_kJ_per_mol": 8.3}, "barrier": {"path": "One step, in the reactant's spin, in which one molecule of the co-reactant binds to the centre, and passes a hydrogen to the leaving ligand's donor atom. No other mechanism was searched, and one may be faster. Any complex of the two reactants isn't calculated here. Where a Lewis acid meets a base such as NH3 or H2O, the barrier from their complex can be higher by 100 kJ/mol or more.", "search": "It's the lowest found in 48 tries with the learned potential OrbMol-v2, refined in PBE0-D3(BJ). Only the potential's own saddle, which lies close by, was followed downhill to both sides.", "check_against_measurements": "This kind of step is unchecked, as the check had no such case. A check on 9 measured activation energies (of β-hydride elimination from alkyls of B, Al and Ga, and of the decay of SiH4, Si2H6 and GeH4) missed its marks, as only 5 gave a saddle in PBE0. With ωB97M-V added for such saddles, 9 of the same cases give one, and ωB97M-V is off by a mean of 10 kJ/mol (6.3%), and most on Si2H6, whose saddle lies under its products. Its changes between like molecules are 83% off, and too few are clear for a verdict.", "notes": ["The saddle lies below the separate reactants, which first bind to each other.", "In enthalpy the saddle lies below the separate products, so parting those takes more than this barrier."], "from_the_separate_reactants_to_the_saddle_without_tunnelling": {"enthalpy_at_298_K_kJ_per_mol": {"ωB97M-V": -34.5, "PBE0-D3(BJ)": -44.4, "r²SCAN-D4": -44.9, "ωB97M(2)": -30.3, "CCSD(T)": -31.8}, "agreement": "The 5 values agree on its sign. They span 15 kJ/mol, or 42% of ωB97M-V's.", "its_parts_kJ_per_mol": {"ωB97M-V electronic energy": -28.0, "spin–orbit shift": 0.0, "PBE0-D3(BJ) zero-point energy": -1.0, "heating to 298 K": -5.5}, "PBE0-D3(BJ)_entropy_at_298_K_J_per_mol_K": -153, "ωB97M-V_Gibbs_energy_at_1_bar_kJ_per_mol": {"298 K": 11, "500 K": 42, "700 K": 72}, "D3(BJ)_dispersion's_part_of_PBE0's_value_kJ_per_mol": -17.0}, "saddle_in_PBE0-D3(BJ)": {"imaginary_wavenumber_cm⁻¹": 992, "breaking": [{"bond": "N–H", "length_Å": 1.41, "order": 0.35}, {"bond": "Al–O", "length_Å": 1.869, "order": 0.43}], "forming": [{"bond": "O–H", "length_Å": 1.145, "order": 0.47}, {"bond": "Al–N", "length_Å": 1.901, "order": 0.55}], "moving_hydrogen's_intrinsic_charge_e": 0.36, "centre's_intrinsic_charge_e": 1.34, "atoms_Å": "Al 0.000 0.000 0.000; C 1.104 -1.623 -2.710; C 2.048 -1.337 -1.546; C 2.861 -2.581 -1.217; C 2.977 -0.182 -1.905; O 1.314 -1.000 -0.398; H 0.526 -0.729 -2.960; H 1.654 -1.927 -3.603; H 0.414 -2.427 -2.443; H 2.195 -3.402 -0.944; H 3.519 -2.381 -0.370; H 3.471 -2.895 -2.067; H 3.627 0.048 -1.059; H 3.602 -0.426 -2.767; H 2.392 0.709 -2.144; C 1.865 0.265 2.873; C 0.373 -0.049 2.835; C 0.157 -1.556 2.922; C -0.341 0.652 3.982; O -0.180 0.442 1.636; H 2.368 -0.213 2.030; H 2.023 1.343 2.807; H 2.322 -0.092 3.799; H 0.547 -1.961 3.859; H -0.910 -1.784 2.868; H 0.665 -2.057 2.095; H 0.045 0.325 4.949; H -0.204 1.733 3.902; H -1.411 0.440 3.943; C -1.287 3.303 0.099; C -0.132 2.931 -0.816; C 1.201 3.221 -0.151; C -0.240 3.637 -2.156; O -0.175 1.519 -1.075; H -2.244 3.078 -0.378; H -1.267 4.371 0.324; H -1.220 2.745 1.035; H 2.026 2.908 -0.793; H 1.272 2.687 0.798; H 1.302 4.289 0.046; H -1.184 3.388 -2.645; H -0.200 4.720 -2.024; H 0.578 3.336 -2.811; N -1.667 -0.301 -0.864; H -1.159 0.957 -1.246; H -2.502 -0.300 -0.296; H -1.769 -1.004 -1.581"}}, "rates": {"method": "Transition-state theory for this one path, with no tunnelling or recrossing, for a free precursor molecule in 100 Pa of the co-reactant. It's capped where the step or its reverse would outrun the collisions of hard spheres 5 Å across. Where the two bind by over about 90 kJ/mol, most of the precursor can be held as their complex, and reacts more slowly than this. It's the forward rate alone, in the high-pressure limit, so a small molecule at a reactor's pressure can be far slower, and a surface far faster. The rates aren't checked against measurements, and an error of 10 kJ/mol changes one 8-fold at 300 °C. The methods share their entropies, whose error can be tenfold too, and isn't in the spread.", "200 °C": {"log10_of_the_rate_per_s": {"ωB97M-V": 3.9, "PBE0-D3(BJ)": 4.2, "r²SCAN-D4": 3.8, "ωB97M(2)": 3.8, "CCSD(T)": 3.8}, "spread_across_methods_in_powers_of_ten": 0.4, "in_ωB97M-V": {"set_by": "the products' parting", "ΔH_kJ_per_mol": 51, "log10_of_the_prefactor_of_exp(−ΔH/RT)_per_s": 9.5}}, "300 °C": {"log10_of_the_rate_per_s": {"ωB97M-V": 4.9, "PBE0-D3(BJ)": 5.2, "r²SCAN-D4": 4.9, "ωB97M(2)": 4.8, "CCSD(T)": 4.8}, "spread_across_methods_in_powers_of_ten": 0.3, "in_ωB97M-V": {"set_by": "the products' parting", "ΔH_kJ_per_mol": 52, "log10_of_the_prefactor_of_exp(−ΔH/RT)_per_s": 9.6}}, "400 °C": {"log10_of_the_rate_per_s": {"ωB97M-V": 4.9, "PBE0-D3(BJ)": 5.6, "r²SCAN-D4": 5.6, "ωB97M(2)": 4.5, "CCSD(T)": 4.6}, "spread_across_methods_in_powers_of_ten": 1.1, "in_ωB97M-V": {"set_by": "the saddle", "ΔH_kJ_per_mol": -32, "log10_of_the_prefactor_of_exp(−ΔH/RT)_per_s": 2.3}}}, "species": [{"species": "Al(OtBu)3", "name": "tris(tert-butoxo)aluminium", "formula": "C12H27AlO3", "spin": "singlet", "starts_relaxed": {"by the learned potential": 48, "by DFT, until clearly higher": 2}, "in_PBE0-D3(BJ)": {"bonds_to_the_centre": [{"ligand": "OtBu", "count": 3, "distances_Å": {"Al–O": 1.683}, "bond_order": 0.8, "relaxed_force_constant_N_per_m": 408, "ligand's_intrinsic_charge_e": -0.47}], "angles_degrees": {"O–Al–O": [120]}, "centre's_charge_e": {"intrinsic": 1.41, "Bader": 2.52}, "dipole_moment_D": 0.0, "highest_filled_level_eV": -7.75, "orbital_gap_eV": 7.31, "zero_point_energy_kJ_per_mol": 994.2, "entropy_at_298_K_J_per_mol_K": 619, "strongest_harmonic_infrared_bands_[cm⁻¹,km/mol]": [[1093, 725], [1230, 557], [1389, 134], [3124, 130], [3133, 275]], "atoms_Å": "Al 0.000 0.000 0.000; C 0.103 -1.976 -2.724; C 1.263 -1.874 -1.743; C 1.874 -3.244 -1.495; C 2.317 -0.908 -2.268; O 0.781 -1.406 -0.495; H -0.341 -0.992 -2.888; H 0.436 -2.366 -3.688; H -0.663 -2.646 -2.330; H 1.120 -3.924 -1.093; H 2.686 -3.168 -0.771; H 2.269 -3.671 -2.418; H 3.132 -0.815 -1.549; H 2.733 -1.257 -3.215; H 1.877 0.079 -2.431; C 1.200 -0.850 3.029; C -0.281 -0.599 2.776; C -1.014 -1.919 2.575; C -0.893 0.180 3.930; O -0.428 0.200 1.615; H 1.639 -1.397 2.191; H 1.727 0.100 3.143; H 1.351 -1.437 3.937; H -0.947 -2.546 3.465; H -2.069 -1.733 2.364; H -0.579 -2.468 1.736; H -0.816 -0.377 4.865; H -0.381 1.136 4.051; H -1.947 0.380 3.729; C -2.407 2.293 -0.533; C -0.980 2.473 -1.033; C -0.193 3.360 -0.078; C -0.976 3.064 -2.434; O -0.351 1.206 -1.120; H -2.959 1.633 -1.205; H -2.931 3.249 -0.485; H -2.404 1.854 0.468; H 0.838 3.463 -0.424; H -0.185 2.924 0.924; H -0.633 4.357 -0.013; H -1.519 2.410 -3.119; H -1.449 4.049 -2.446; H 0.048 3.166 -2.796"}}, {"species": "NH3", "name": "ammonia", "formula": "H3N", "smiles": "N", "spin": "singlet"}, {"species": "Al(NH2)(OtBu)2", "name": "amidobis(tert-butoxo)aluminium", "formula": "C8H20AlNO2", "spin": "singlet", "starts_relaxed": {"by the learned potential": 40, "by DFT, until clearly higher": 2}, "in_PBE0-D3(BJ)": {"bonds_to_the_centre": [{"ligand": "NH2", "count": 1, "distances_Å": {"Al–N": 1.761}, "bond_order": 0.9, "relaxed_force_constant_N_per_m": 402, "ligand's_intrinsic_charge_e": -0.41}, {"ligand": "OtBu", "count": 2, "distances_Å": {"Al–O": 1.686}, "bond_order": 0.77, "relaxed_force_constant_N_per_m": 387, "ligand's_intrinsic_charge_e": -0.48}], "angles_degrees": {"N–Al–O": [117, 124], "O–Al–O": [119]}, "centre's_charge_e": {"intrinsic": 1.37, "Bader": 2.5}, "dipole_moment_D": 1.28, "highest_filled_level_eV": -7.21, "orbital_gap_eV": 6.73, "zero_point_energy_kJ_per_mol": 729.8, "entropy_at_298_K_J_per_mol_K": 536, "strongest_harmonic_infrared_bands_[cm⁻¹,km/mol]": [[1080, 116], [1101, 353], [1235, 292], [1250, 102], [3134, 186]], "atoms_Å": "Al 0.000 0.000 0.000; N 0.129 1.718 0.366; H 0.294 2.115 1.274; H 0.047 2.445 -0.325; C 1.713 -0.725 2.901; C 0.361 -1.332 2.548; C 0.351 -2.818 2.879; C -0.755 -0.620 3.301; O 0.141 -1.215 1.160; H 1.928 -0.829 3.966; H 2.505 -1.224 2.340; H 1.735 0.339 2.652; H 1.135 -3.331 2.320; H 0.516 -2.986 3.945; H -0.609 -3.256 2.602; H -1.723 -1.043 3.025; H -0.766 0.446 3.057; H -0.631 -0.719 4.381; C 0.832 -2.481 -2.134; C -0.434 -1.649 -2.292; C -0.670 -1.314 -3.756; C -1.631 -2.398 -1.720; O -0.278 -0.422 -1.605; H 1.004 -2.709 -1.079; H 0.757 -3.423 -2.681; H 1.693 -1.929 -2.518; H -0.800 -2.220 -4.351; H 0.179 -0.755 -4.154; H -1.564 -0.697 -3.861; H -2.532 -1.788 -1.808; H -1.799 -3.337 -2.251; H -1.464 -2.627 -0.664"}}, {"species": "tBuOH", "name": "tert-butanol", "formula": "C4H10O", "smiles": "CC(C)(C)O", "spin": "singlet"}], "run_times": ["search over shapes, conformers and spins, with the learned potential OrbMol-v2, 4 runs (4 to 43 atoms): 11 to 480 s each on 4 vCPUs (AMD EPYC, Intel Xeon).", "PBE0-D3(BJ) relaxations and vibrations, in the DFT code, 2 runs (32 to 43 atoms): 272 to 514 s each on 16 vCPUs (AMD EPYC).", "single points in four functionals, with PBE0's charges and bond orders, in the DFT code, 3 runs (32 to 47 atoms): 161 to 395 s each on 16 vCPUs (AMD EPYC, Intel Xeon).", "PBE0-D3(BJ) relaxations and vibrations, in the DFT code, 2 runs (4 to 15 atoms): 7 to 30 s each on 4 vCPUs (AMD EPYC).", "single points in four functionals, with PBE0's charges and bond orders, in the DFT code, 2 runs (4 to 15 atoms): 15 to 38 s each on 4 vCPUs (AMD EPYC).", "CCSD(T) in a triple-zeta basis, and MP2 in a quadruple-zeta one, in the DFT code, 3 runs (32 to 47 atoms): 40 to 211 s each on one H200.", "CCSD(T) in a triple-zeta basis, and MP2 in a quadruple-zeta one, in the DFT code (4 atoms): 3 s on 4 vCPUs (AMD EPYC).", "CCSD(T) in a triple-zeta basis, and MP2 in a quadruple-zeta one, in the DFT code (15 atoms): 28 s on 16 vCPUs (AMD EPYC).", "search for the saddle point, with the learned potential OrbMol-v2 (47 atoms): 1,259 s on 4 vCPUs (Intel Xeon).", "PBE0-D3(BJ) saddle search and vibrations, in the DFT code (47 atoms): 556 s on 16 vCPUs (AMD EPYC)."]}